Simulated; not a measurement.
{"formula": "Ta3Nb4W2", "space_group": "C2/m", "property": "plasma frequency and Fermi velocity", "method": {"name": "r²SCAN", "program": "The DFT code and BoltzTraP2 26.3.1", "known_error": "In our tests on 28 metals, its plasma frequencies missed the measured ones by 13% in the median and were mostly too high, most of all in the magnets Fe and FeSn, at 1.7 and 2.6 times the measured."}, "notes": ["BoltzTraP2 interpolated the bands from 7453 irreducible k-points. The sums over the Fermi surface are at 300 K, without spin–orbit coupling. The plasma frequency is Drude's, unscreened. All electrons are taken to have one mean free path λ, which isn't calculated. Correlations that make electrons heavier are left out."], "values": {"plasma_frequency_eV": 6.73, "rms_fermi_velocity_1e5_m_per_s": 5.42, "resistivity_times_mean_free_path_1e-16_ohm_m2": 6.26, "lowest_plasma_frequency_eV": 5.93, "highest_plasma_frequency_eV": 7.79, "resistivity_times_mean_free_path_along_best_axis_1e-16_ohm_m2": 4.59, "resistivity_times_mean_free_path_along_worst_axis_1e-16_ohm_m2": 7.94}, "structure": {"cell": {"a": 13.868, "b": 3.251, "c": 7.342, "beta": 108.34}, "sites": [["Ta", "2a", 0, 0, 0], ["Ta", "4i", 0.1114, 0, 0.6767], ["Nb", "4i", 0.2195, 0, 0.3266], ["Nb", "4i", 0.4434, 0, 0.6664], ["W", "4i", 0.3306, 0, 0.9984]], "relaxed_in": "r²SCAN", "starting_structure": "a calculated one from the Alexandria database"}, "ground_state": {"method": "r²SCAN", "program": "dft", "energy_above_hull_meV_per_atom": 22, "magnetic_order": "none"}, "notes_on_the_results": {"notes": ["The plasma frequency is 7.79 eV along b, 6.32 along c and 5.93 normal to the bc plane, with a root mean square of 6.73. On their own k-mesh, these sums have 1.03 states per eV and atom at the Fermi level.", "The resistivity times λ is 4.59 × 10⁻¹⁶ Ω m² along b, 7.37 at 4° from c and 7.94 at 4° from the normal to the bc plane, with a harmonic mean of 6.26."]}, "run_times": {"this_property": ["r²SCAN single point with band energies, 15 runs (9 atoms, 288 k-points): from 12 s (bands at 144 k-points) to 31 s (bands at 1,242 k-points) on 16 vCPUs (AMD EPYC), summing to 5.8 min.", "BoltzTraP2, band interpolation and Boltzmann transport, 4 runs (9 atoms): from 8 s (12 bands, 144 irreducible k-points) to 40 s (13 bands, 2,646 irreducible k-points) on 4 vCPUs (AMD EPYC), summing to 74 s.", "BoltzTraP2, band interpolation and Boltzmann transport (9 atoms, 13 bands, 7,453 irreducible k-points): 3.6 min on 32 vCPUs (AMD EPYC).", "Together these used 3.6 vCPU-hours."]}}